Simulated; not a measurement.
{"material": "amorphous SiO₂/largely crystalline HfO₂ with an oxide layer of 50% Ge and 50% V, at 3.6×10¹⁴ cations/cm²", "family": "thinner and thicker dipole layers between amorphous silica and largely crystalline hafnia", "design": {"dopant": "V", "codopant": "Ge", "share": 50, "cations": 4}, "added_cations_1e14_per_cm2": {"Ge": 1.81, "V": 1.81}, "method": "Learned potentials made this structure. NEP89 quenched the two films, and PET-MAD relaxed them, and then, with every mass set to 25 u, melted the middle of the stack at 5000 K, held it at 3200 K for 4.5 ps, cooled it to 1400 K in 9 ps and then to 100 K, and relaxed it. r²SCAN at 500 eV (PAW, Γ point, dipole correction) then relaxed it for up to 12 steps, towards 0.12 eV/Å. Atoms tagged 0 stayed where the potentials put them, and those tagged 2 moved as one body. The undoped stacks' and crystalline oxides' values were calculated beforehand in the DFT code, with the same PAW files. A threshold shift is the vacuum step of a blank, which is the same stack with a layer of HfO₂, less this stack's. The blank's layer has as many cations as this one. What HSE06 adds to the blank is taken from a blank with eight. No cell was tested for whether bonds still join the silica to the hafnia.", "check_against_measurements": "At this dose the method failed its check. With La, Al and Y, mean shifts from the blank were 0.165 V off, where predicting no shift gives 0.166, though the three came out in the measured order. From the stack with no layer, which wasn't the check's zero, they were 0.05 V off. The measured values were interpolated or scaled from other doses, and the other elements and quantities are unchecked at this one. No measured shift was compared for Ge. No measured shift was compared for V.", "limits": "There is no silicon channel, gate metal or fixed charge, and the layer was put at the interface by hand. The potentials have no explicit long-range electrostatics. PET-MAD's energies favour large dipoles more than r²SCAN's do, so it probably exaggerates differences between layers. The slab's free faces can set its gap. The melt's height is fixed by an assumed volume for each oxide, which the added thickness mostly repeats.", "note": "This is one small glass. Its step scatters from glass to glass by 0.6 to 1.2 V, depending on the layer, so only the mean of many is a prediction. A state's shares are as the DFT code divides it among the atoms, and another division would give other shares.", "zero_of_the_shifts": "The blank only adds HfO₂ to HfO₂, which should shift nothing, yet its vacuum step lies 0.21 ± 0.05 V from that of the stack with no layer, for an unknown cause. So the zero of these shifts is unsure by about that much, and those from the blank were mostly more negative than the measured ones. This layer's mean shift is negative from the blank and positive from the stack with no layer, so the calculation doesn't show which way it moves a threshold.", "threshold_shift_of_all_cells_V": {"mean": -0.14, "standard_error": 0.072, "cells": 121, "mean_from_the_stack_with_no_layer": 0.063}, "r2SCAN": {"vacuum_step_hafnia_less_silica_eV": -1.702, "slab_gap_eV": 2.833, "highest_filled_state_shares": {"Si": 0.0, "O": 0.95, "Hf": 0.05, "Ge": 0.0, "V": 0.0}, "lowest_empty_state_shares": {"Si": 0.0, "O": 0.28, "Hf": 0.03, "Ge": 0.0, "V": 0.69}, "threshold_shift_V": -0.237, "largest_force_left_eV_per_angstrom": 0.076, "dopants": {"Ge": {"effective_coordination_number": 3.96, "oxygen_bond_angstrom": 1.739, "share_of_its_oxygens_on_Si": 0.38, "share_of_its_oxygens_on_Hf": 0.62}, "V": {"effective_coordination_number": 3.77, "oxygen_bond_angstrom": 1.726, "share_of_its_oxygens_on_Si": 0.12, "share_of_its_oxygens_on_Hf": 0.88}}, "Si_O_Si_bridges": 46, "oxygens_on_one_Si": 4, "O_O_bonds": 0}, "structure_from_the_learned_potentials": {"cell_angstrom": [10.5, 10.5, 28.0], "elements": "Si O O Si O O O O O O O O O O Si O O O O Si O Si O Si O O O Si O O Si O Si Si O O O O O Si O O Si Si Si Si Si O O O O O O Si Si O O O Si Si Si Si O O O O O O Si Si O O O O O Hf O O Hf Hf O O O Hf Hf O Hf O Hf O O Hf O O O O O O O O O O Hf Hf O Hf O Hf Hf Hf O O Hf O O O O O O O O Hf O O O O O O Hf O O Hf O Hf Hf O Hf O Hf Hf Hf O O O Ge O O V O V O O O Ge O O O", "tags": "0110000011001011011111110101001001100110111010111110011011000011000001101222211212122212221112222212212111211111211122111211212112221111222121221111111111111", "positions_angstrom": [[5.218, 5.362, 7.9], [1.362, 6.071, 11.373], [8.398, 3.86, 9.219], [4.324, 3.213, 6.011], [1.137, 1.319, 5.827], [6.629, 0.207, 6.03], [0.399, 10.289, 7.981], [4.559, 6.758, 7.341], [2.322, 3.776, 12.441], [3.176, 1.208, 12.553], [2.836, 3.386, 5.369], [2.194, 7.564, 6.557], [0.874, 8.156, 9.828], [7.838, 1.337, 8.147], [1.028, 2.779, 9.15], [9.546, 6.212, 9.939], [4.456, 1.588, 6.14], [9.069, 9.245, 9.709], [6.097, 6.943, 11.731], [0.115, 0.399, 13.237], [5.388, 5.535, 9.488], [4.524, 9.725, 9.29], [3.953, 0.221, 10.402], [6.835, 2.704, 11.815], [0.028, 6.51, 5.409], [10.063, 10.264, 11.86], [10.154, 7.907, 7.562], [0.204, 6.996, 10.783], [5.563, 3.87, 5.135], [4.366, 4.037, 7.434], [2.059, 2.258, 11.997], [4.326, 9.26, 6.188], [7.028, 4.199, 5.837], [9.607, 4.915, 9.008], [9.785, 7.741, 11.89], [3.38, 8.829, 8.553], [7.637, 2.713, 6.045], [5.645, 8.774, 9.977], [7.812, 2.899, 13.09], [1.472, 2.885, 6.106], [3.94, 5.613, 11.689], [7.549, 9.156, 11.856], [6.072, 8.568, 11.535], [0.607, 7.782, 6.239], [2.477, 5.368, 12.302], [0.201, 0.11, 6.36], [9.073, 9.106, 11.35], [6.238, 4.195, 11.515], [0.702, 1.833, 12.764], [9.316, 0.551, 14.164], [3.485, 8.768, 15.2], [1.792, 2.91, 7.697], [9.182, 0.542, 6.048], [5.449, 5.56, 11.112], [8.527, 2.237, 9.306], [9.522, 5.233, 7.458], [7.74, 1.953, 10.68], [1.96, 2.249, 10.362], [10.381, 8.952, 8.794], [7.81, 1.194, 6.545], [5.103, 0.162, 6.581], [3.623, 8.076, 7.128], [0.548, 4.297, 9.421], [10.127, 1.934, 9.224], [5.194, 0.178, 8.189], [0.514, 9.245, 5.524], [6.644, 5.122, 7.132], [0.252, 3.848, 5.633], [9.777, 5.136, 5.871], [4.493, 0.521, 11.9], [2.249, 6.02, 13.77], [8.309, 4.967, 5.149], [9.351, 2.314, 18.453], [5.401, 8.508, 21.04], [5.402, 5.789, 20.856], [1.905, 7.044, 22.438], [1.904, 5.79, 20.856], [1.462, 2.152, 17.47], [9.079, 5.933, 18.81], [5.399, 1.788, 22.429], [0.364, 7.184, 18.701], [3.65, 0.495, 22.794], [3.158, 1.128, 15.548], [7.15, 9.626, 21.326], [0.152, 4.381, 21.343], [1.899, 3.263, 21.047], [4.72, 7.794, 16.41], [7.148, 2.936, 22.863], [8.898, 1.788, 22.432], [8.901, 3.267, 21.051], [6.807, 0.981, 14.839], [3.374, 2.717, 16.719], [6.92, 1.082, 17.638], [7.15, 8.19, 22.86], [1.895, 0.54, 20.842], [8.905, 5.794, 20.862], [8.898, 0.541, 20.843], [1.903, 8.51, 21.039], [1.483, 6.93, 16.459], [0.149, 2.935, 22.865], [5.4, 0.537, 20.842], [3.551, 4.61, 19.288], [3.651, 4.378, 21.336], [1.951, 0.459, 18.618], [8.99, 5.094, 16.997], [5.338, 5.428, 18.703], [3.653, 8.192, 22.858], [2.046, 5.907, 18.59], [7.924, 6.615, 15.946], [10.233, 3.399, 17.115], [8.481, 7.533, 17.791], [6.628, 8.203, 15.439], [5.402, 7.042, 22.438], [9.549, 7.634, 15.464], [6.145, 6.36, 17.113], [5.131, 3.96, 17.234], [7.148, 0.494, 22.799], [3.654, 5.747, 22.811], [7.13, 9.811, 19.325], [5.059, 9.552, 12.408], [3.541, 9.82, 19.209], [3.652, 9.627, 21.322], [7.226, 4.911, 19.252], [0.586, 4.621, 15.295], [7.152, 5.747, 22.816], [3.874, 1.656, 18.313], [8.902, 8.513, 21.048], [0.126, 10.073, 19.097], [8.72, 0.515, 18.704], [5.402, 3.262, 21.044], [0.159, 5.748, 22.819], [1.898, 1.788, 22.43], [3.834, 6.932, 18.137], [5.37, 0.315, 18.735], [7.082, 10.094, 16.147], [2.418, 4.6, 16.935], [0.153, 9.628, 21.324], [0.146, 0.494, 22.799], [8.904, 7.045, 22.444], [10.339, 8.397, 17.094], [7.151, 4.381, 21.341], [9.087, 2.715, 15.69], [3.649, 2.936, 22.86], [0.156, 8.191, 22.858], [8.234, 1.911, 14.446], [0.269, 4.637, 18.978], [6.821, 5.114, 14.915], [1.877, 5.616, 15.448], [4.405, 3.496, 14.922], [5.297, 4.743, 15.595], [5.327, 9.604, 17.138], [1.515, 9.783, 16.903], [5.634, 1.649, 12.034], [2.396, 10.089, 15.335], [1.215, 10.014, 14.039], [4.146, 6.037, 15.42], [8.968, 10.004, 16.931]]}, "structure_after_r2SCAN": {"cell_angstrom": [10.5, 10.5, 28.0], "elements": "Si O O Si O O O O O O O O O O Si O O O O Si O Si O Si O O O Si O O Si O Si Si O O O O O Si O O Si Si Si Si Si O O O O O O Si Si O O O Si Si Si Si O O O O O O Si Si O O O O O Hf O O Hf Hf O O O Hf Hf O Hf O Hf O O Hf O O O O O O O O O O Hf Hf O Hf O Hf Hf Hf O O Hf O O O O O O O O Hf O O O O O O Hf O O Hf O Hf Hf O Hf O Hf Hf Hf O O O Ge O O V O V O O O Ge O O O", "tags": "0110000011001011011111110101001001100110111010111110011011000011000001101222211212122212221112222212212111211111211122111211212112221111222121221111111111111", "positions_angstrom": [[5.218, 5.362, 7.9], [1.312, 6.058, 11.383], [8.385, 3.867, 9.22], [4.324, 3.213, 6.011], [1.137, 1.319, 5.827], [6.629, 0.207, 6.03], [0.399, 10.289, 7.981], [4.559, 6.758, 7.341], [2.268, 3.773, 12.476], [3.101, 1.189, 12.563], [2.836, 3.386, 5.369], [2.194, 7.564, 6.557], [0.87, 8.157, 9.829], [7.838, 1.337, 8.147], [1.013, 2.784, 9.15], [9.526, 6.222, 9.935], [4.456, 1.588, 6.14], [9.068, 9.253, 9.71], [6.017, 6.941, 11.72], [-0.057, 0.502, 13.263], [5.299, 5.54, 9.496], [4.508, 9.737, 9.285], [3.905, 0.219, 10.394], [6.749, 2.718, 11.801], [0.028, 6.51, 5.409], [9.92, 10.308, 11.914], [10.154, 7.907, 7.562], [0.182, 7.004, 10.781], [5.563, 3.87, 5.135], [4.366, 4.037, 7.434], [1.999, 2.262, 12.011], [4.326, 9.26, 6.188], [7.028, 4.199, 5.837], [9.594, 4.92, 9.008], [9.775, 7.768, 11.881], [3.38, 8.829, 8.553], [7.637, 2.713, 6.045], [5.624, 8.788, 9.974], [7.666, 2.975, 13.112], [1.472, 2.885, 6.106], [3.865, 5.631, 11.769], [7.498, 9.117, 11.852], [6.012, 8.563, 11.531], [0.607, 7.782, 6.239], [2.39, 5.368, 12.363], [0.201, 0.11, 6.36], [9.022, 9.111, 11.348], [6.131, 4.192, 11.489], [0.614, 1.878, 12.748], [9.161, 0.726, 14.192], [3.193, 9.01, 15.357], [1.792, 2.91, 7.697], [9.182, 0.542, 6.048], [5.346, 5.565, 11.12], [8.505, 2.244, 9.315], [9.522, 5.233, 7.458], [7.699, 1.983, 10.692], [1.934, 2.262, 10.375], [10.381, 8.952, 8.794], [7.81, 1.194, 6.545], [5.103, 0.162, 6.581], [3.623, 8.076, 7.128], [0.535, 4.302, 9.416], [10.108, 1.941, 9.236], [5.194, 0.178, 8.189], [0.514, 9.245, 5.524], [6.644, 5.122, 7.132], [0.252, 3.848, 5.633], [9.777, 5.136, 5.871], [4.423, 0.514, 11.899], [2.055, 6.011, 13.821], [8.309, 4.967, 5.149], [8.93, 2.582, 18.56], [5.009, 8.808, 21.2], [5.01, 6.089, 21.015], [1.512, 7.344, 22.597], [1.512, 6.09, 21.015], [1.08, 2.396, 17.64], [8.699, 6.154, 18.95], [5.007, 2.088, 22.589], [0.011, 7.41, 18.755], [3.257, 0.795, 22.953], [2.775, 1.362, 15.71], [6.758, 9.926, 21.486], [-0.24, 4.681, 21.503], [1.506, 3.563, 21.207], [4.373, 8.017, 16.576], [6.756, 3.236, 23.023], [8.506, 2.088, 22.591], [8.509, 3.567, 21.21], [6.608, 1.12, 14.92], [2.972, 2.962, 16.882], [6.53, 1.317, 17.762], [6.758, 8.49, 23.019], [1.502, 0.84, 21.002], [8.513, 6.095, 21.022], [8.506, 0.841, 21.002], [1.511, 8.81, 21.199], [1.123, 7.206, 16.42], [-0.243, 3.235, 23.024], [5.007, 0.838, 21.001], [3.154, 4.854, 19.447], [3.259, 4.678, 21.496], [1.564, 0.698, 18.77], [8.595, 5.284, 17.146], [4.95, 5.653, 18.856], [3.261, 8.492, 23.018], [1.668, 6.135, 18.733], [7.546, 6.806, 16.075], [9.86, 3.628, 17.232], [8.111, 7.737, 17.902], [6.265, 8.413, 15.627], [5.01, 7.342, 22.598], [9.152, 7.83, 15.56], [5.774, 6.527, 17.249], [4.72, 4.175, 17.415], [6.756, 0.794, 22.958], [3.262, 6.047, 22.97], [6.754, 10.092, 19.483], [5.0, 9.547, 12.404], [3.154, 10.08, 19.372], [3.26, 9.927, 21.482], [6.842, 5.169, 19.411], [0.229, 4.87, 15.392], [6.76, 6.047, 22.976], [3.488, 1.894, 18.458], [8.51, 8.813, 21.208], [-0.258, 10.356, 19.269], [8.35, 0.772, 18.853], [5.01, 3.562, 21.204], [-0.233, 6.048, 22.979], [1.506, 2.088, 22.59], [3.458, 7.16, 18.287], [4.982, 0.563, 18.884], [6.718, 10.312, 16.324], [1.997, 4.851, 17.082], [-0.239, 9.929, 21.484], [-0.246, 0.794, 22.959], [8.512, 7.345, 22.604], [9.962, 8.604, 17.16], [6.759, 4.681, 21.501], [8.839, 2.864, 15.766], [3.257, 3.236, 23.019], [-0.236, 8.491, 23.018], [8.043, 2.024, 14.502], [-0.117, 4.885, 19.155], [6.436, 5.31, 15.05], [1.55, 5.829, 15.519], [4.011, 3.722, 15.107], [4.924, 4.963, 15.774], [4.962, 9.804, 17.338], [1.14, 10.017, 17.037], [5.567, 1.642, 12.019], [2.069, 10.3, 15.49], [0.982, 10.118, 14.139], [3.773, 6.254, 15.604], [8.597, 10.228, 17.088]]}, "run_times": ["melt and quench of 2 cells with the learned potential PET-MAD, 64 runs (157 atoms): 1,964 to 4,456 s each on 4 vCPUs (AMD EPYC, Intel Xeon).", "r²SCAN relaxation, 128 runs (157 atoms): 90 to 927 s each on 16 vCPUs (AMD EPYC, Intel Xeon).", "HSE06 single point, 4 runs (157 atoms): 409 to 701 s each on 16 vCPUs (AMD EPYC)."]}